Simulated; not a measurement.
{"formula": "TlIO3", "space_group": "R3m", "property": "Pockels effect", "method": {"name": "r²SCAN perturbation theory for χ⁽²⁾, the Raman tensors, the Born charges and the vibrations at Γ, in a clamped cell at 0 K and at low optical frequency", "program": "The DFT code, with our own scripts for combining those by Veithen, Gonze and Ghosez's formula", "known_error": "In our tests on ten bulk crystals with gaps over 1.5 eV in r²SCAN, a main entry was typically 16% from the measured one and 0.6 to 1.3 times it, but three or four times off against films of AlN and GaN, and other entries were rougher."}, "notes": ["r is in Voigt's notation, with x along a and z along c. Symmetry gives the entries that aren't listed, and all change sign in the inverted crystal.", "Each largest value is over all polarisations of the light and directions of the field. The field's sense, which isn't given, is the one that makes r positive, and its parts' signs follow that.", "A field E changes the refractive index n by −n³rE/2.", "The tests that give the known error had no compound of Tl.", "The values leave out spin–orbit coupling.", "The remaining notes are on the crystal's structure and ground state.", "The gap in r²SCAN is typically 20 to 30% too narrow, by our tests.", "With spin–orbit coupling a gap in r²SCAN is usually too narrow, so it needn't be nearer the real one than the gap without."], "structure": {"cell": {"a": 6.311, "c": 8.069}, "sites": [["Tl", "3a", 0, 0, 0], ["I", "3a", 0, 0, 0.4894], ["O", "9b", 0.186, 0.814, 0.2609]], "relaxed_in": "r²SCAN", "starting_structure": "a calculated one from the Materials Project"}, "values": {"largest_r_pm_per_V": 4.61, "largest_n3r_pm_per_V": 35.8, "largest_n3r_over_the_permittivity_along_the_field_pm_per_V": 2.91, "of_the_largest_r": {"light_polarised": "along c", "field": "along c", "electrons_part_pm_per_V": 1.76, "ions_part_pm_per_V": 2.85, "clamped_permittivity_along_the_field": 12.0, "vibrations_that_give_most": [{"frequency_cm-1": 747, "part_pm_per_V": 1.17, "kinetic_energy": "92% on O"}, {"frequency_cm-1": 53, "part_pm_per_V": 0.91, "kinetic_energy": "46% on Tl, 38% on I and 15% on O"}, {"frequency_cm-1": 324, "part_pm_per_V": 0.77, "kinetic_energy": "80% on O and 20% on I"}]}, "of_the_largest_n3r": {"light_polarised": "at θ = 33° from z and φ = −30° from x", "field": "at θ = 39° from z and φ = 150° from x", "refractive_index": 2.003, "r_pm_per_V": 4.45, "electrons_part_pm_per_V": 0.68, "ions_part_pm_per_V": 3.77, "vibrations_that_give_most": [{"frequency_cm-1": 42, "part_pm_per_V": 2.4, "kinetic_energy": "44% on Tl, 30% on I and 26% on O"}, {"frequency_cm-1": 141, "part_pm_per_V": 1.1, "kinetic_energy": "83% on O and 16% on I"}]}, "r_pm_per_V": {"r33": 4.61, "r51": -2.88, "r22": -0.65, "r13": 0.65}, "electrons_parts_pm_per_V": {"r33": 1.76, "r51": 1.01, "r22": -0.53, "r13": 0.86}, "ions_parts_pm_per_V": {"r33": 2.85, "r51": -3.89, "r22": -0.12, "r13": -0.22}, "refractive_indices_for_light_polarised": {"across c": 2.12, "along c": 1.96}}, "measured": ["Measured on TlIO3 (phase not stated): refractive index 1.96 (at 1064 nm, in the basal plane, 298 K).", "Measured on TlIO3 (phase not stated): refractive index 1.81 (at 1064 nm, along c, 298 K).", "Measured on TlIO3 (phase not stated): refractive index 2.04 (at 532 nm, in the basal plane, 298 K).", "Measured on TlIO3 (phase not stated): refractive index 1.87 (at 532 nm, along c, 298 K)."], "ground_state": {"method": "r²SCAN", "program": "dft", "energy_above_hull_meV_per_atom": 0, "magnetic_order": "none"}, "notes_on_the_results": {"notes": ["The electrons' response keeps r²SCAN's own gap, which is about 3.1 eV on its k-mesh, though a mesh can miss the band edges. The cell is clamped, as above its acoustic resonances, so the part that a piezoelectric strain adds is left out.", "An assumed error of 0.06 eV/Å² in the force constants could change the r in the largest n³r by about 0.53 pm/V.", "The ratio of n³r to the clamped permittivity along the field is largest for about the same light and field as r."]}, "run_times": {"this_property": ["r²SCAN DFPT Raman tensors and χ⁽²⁾ with their ground state (5 atoms, 4×4×4 k-mesh, 6×6×6 k-mesh for the density and further k-points of its own for the field's response): 19 s on 16 vCPUs (AMD EPYC).", "r²SCAN DFPT Γ-point phonons, permittivity and Born charges with their ground state (5 atoms, 108 k-points, further k-points of its own for the field's response): 22 s on 4 vCPUs (AMD EPYC).", "r²SCAN DFPT Γ-point phonons with their ground state (5 atoms, 500 k-points): 12 s on 16 vCPUs (AMD EPYC).", "Together these used 9.7 vCPU-minutes."]}}